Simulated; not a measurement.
{"formula": "Ca2NiRhGe4", "space_group": "Amm2", "property": "Bader charges", "method": {"name": "r²SCAN, with Bader's analysis of the density", "program": "our DFT code", "known_error": "In our tests on over 100 crystals, our DFT code's and VASP's mean charges of an element differed by 0.01 e in the median, and by about 0.3 e at most, in perchlorates, where our DFT code's match a calculation with all the electrons."}, "notes": ["Sites are numbered by element in the order of the structure's list, and are given only where an element's atoms differ by 0.05 e or more.", "A Bader charge is not an oxidation state: in a salt it's usually smaller, and in an alloy it also counts how the atoms share the space.", "Our own script averages the atoms' charges, and gives any maximum of the density on a bond between two like atoms of a non-metal or metalloid to those atoms.", "Electrons between the atoms, as in an electride, count as an atom's unless the density has a maximum there."], "structure": {"cell": {"a": 6.789, "b": 4.007, "c": 10.858}, "sites": [["Ca", "2a", 0, 0, 0], ["Ca", "2b", 0.5, 0, 0.1264], ["Ni", "2a", 0, 0, 0.273], ["Rh", "2b", 0.5, 0, 0.8521], ["Ge", "4c", 0.1922, 0, 0.7165], ["Ge", "4c", 0.2932, 0, 0.405]], "relaxed_in": "r²SCAN", "starting_structure": "a calculated one from the Open Quantum Materials Database"}, "values": {"mean_charges_e": {"Ca": 1.37, "Ni": -0.48, "Rh": -0.96, "Ge": -0.33}, "charges_of_unlike_sites_e": {"Ge1": -0.38, "Ge2": -0.27}, "mean_basin_volumes_Å3": {"Ca": 13.6, "Ni": 15.0, "Rh": 20.4, "Ge": 21.3}}, "ground_state": {"method": "r²SCAN", "program": "our DFT code", "energy_above_hull_meV_per_atom": 67, "magnetic_order": "none"}, "run_times": {"this_property": ["Our DFT code, r²SCAN single point with Bader charges (8 atoms, 600 k-points): 52 s on 4 vCPUs (AMD EPYC)."]}}